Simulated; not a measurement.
{"formula": "MgCuGa2", "space_group": "R3m", "property": "relaxed structure and formation energy", "method": {"name": "r²SCAN", "program": "dft", "known_error": "On alloys and other crystals with few anions or none in our tests, it missed measured formation enthalpies by 0.05 eV per atom and volumes by 1.5% on average. Its competing phases and elements may have used any of our builds. Put on one zero, their energies agreed within 0.13 meV per atom in nine of ten, but about one magnetic run in fifty ended in another state."}, "notes": ["A learned potential took the relaxation's first steps, and DFT finished it. No distortion of lower symmetry was looked for, except any that an order of spins or orbitals brings, so the crystal may be unstable against one.", "The hull is built from a list of measured and predicted phases of these elements, in the same method. Most of those were relaxed by a learned potential and then loosely by DFT, which in a few left the potential's cell as it was.", "In our tests the cohesive energies of 22 transition metals missed by 0.4 eV per atom on average, and a compound carries its elements' errors in proportion.", "The states at the Fermi level are averaged over about 0.1 eV.", "A label such as Ga1 counts that element's sites, in the structure's order.", "The formation energy is relative to hcp Mg, fcc Cu and α-Ga."], "values": {"formation_energy_eV_per_atom": -0.123, "energy_above_hull_meV_per_atom": 64, "cohesive_energy_eV_per_atom": 2.94, "band_gap_eV": 0.0, "states_at_fermi_level_per_eV_per_atom": 0.21, "unenhanced_sommerfeld_coefficient_mJ_per_K2_per_mol_of_atoms": 0.5, "density_g_per_cm3": 5.56, "volume_Å3_per_atom": 16.99, "magnetic_order": "none", "dimensions_of_bonding": 3, "is_polar": true, "nearest_neighbours_Å": {"Cu–Ga": 2.44, "Mg–Cu": 2.64}, "neighbours": {"Mg": "4 Cu (1 at 2.64 and 3 at 3.09 Å) and 7 Ga (3 at 2.78, 3 at 2.91 and 1 at 2.94 Å)", "Cu": "6 Ga (3 at 2.44 and 3 at 2.58 Å) and 4 Mg (1 at 2.64 and 3 at 3.09 Å)", "Ga1": "3 Cu at 2.44 Å, 3 Mg at 2.78 Å and 4 Ga (3 at 2.82 and 1 at 3.09 Å)", "Ga2": "3 Cu at 2.58 Å, 4 Ga (3 at 2.82 and 1 at 3.09 Å) and 4 Mg (3 at 2.91 and 1 at 2.94 Å)"}, "lowest_mixture_of_other_formulas": [{"formula": "Mg2Ga5", "space_group": "I4/mmm", "share_of_atoms": 0.389, "formation_energy_eV_per_atom": -0.137, "structure_is_from": "the Materials Project"}, {"formula": "Mg2Cu6Ga5", "space_group": "Pm-3", "share_of_atoms": 0.361, "formation_energy_eV_per_atom": -0.191, "structure_is_from": "the Materials Project"}, {"formula": "MgCuGa", "space_group": "Cmcm", "share_of_atoms": 0.25, "formation_energy_eV_per_atom": -0.224, "structure_is_from": "our own calculations"}], "energy_above_that_mixture_meV_per_atom": 55}, "structure": {"cell": {"a": 4.132, "c": 13.784}, "sites": [["Mg", "3a", 0, 0, 0], ["Cu", "3a", 0, 0, 0.1912], ["Ga", "3a", 0, 0, 0.5629], ["Ga", "3a", 0, 0, 0.787]], "relaxed_in": "r²SCAN", "before_relaxation": {"source": "a calculated one from the Alexandria database", "space_group": "R3m", "cell": {"a": 4.195, "c": 13.903}, "sites": [["Mg", "3a", 0, 0, 0], ["Cu", "3a", 0, 0, 0.1928], ["Ga", "3a", 0, 0, 0.5638], ["Ga", "3a", 0, 0, 0.7843]]}}, "notes_on_the_results": {"notes": ["The crystal lies 64 meV per atom above another structure of this formula, one built by analogy with a form of MgCuAl₂, in space group Cmcm. That structure has a formation energy of −0.187 eV per atom and 15.9 Å³ per atom, and is listed with 8 atoms in its primitive cell. On its own mesh of k-points, that structure's gap is zero in r²SCAN.", "No moments survive from a start with parallel spins."]}, "run_times": {"relaxation_and_ground_state": ["The learned potential PET-MAD, first guess at the structure, which DFT may not use (4 atoms): 11 s on 4 vCPUs (AMD EPYC).", "r²SCAN single point, 3 runs (4 atoms): from 8 s (675 k-points, light settings) to 12 s (675 k-points, spin-polarised, light settings) on 4 vCPUs (Intel Xeon), summing to 29 s.", "r²SCAN relaxation (4 atoms, 675 k-points, 5 steps): 21 s on 4 vCPUs (Intel Xeon).", "r²SCAN relaxation (4 atoms, 3,584 k-points, 5 steps): 10 s on 16 vCPUs (AMD EPYC).", "r²SCAN single point with band energies (4 atoms, 675 k-points, bands at 366 k-points): 23 s on 4 vCPUs (Intel Xeon).", "Together these used 8.3 vCPU-minutes."]}}